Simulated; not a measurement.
{"formula": "MgAlCrO4", "space_group": "Imma", "property": "altermagnetism and spin splitting", "method": {"name": "r²SCAN+U (U = 1 eV on Cr)", "program": "dft", "known_error": "Its classing of a given order agreed with a second analysis for all 137 antiferromagnets in our tests, so it is as sure as the calculated order and structure."}, "notes": ["These values belong to the calculated collinear order, which may well not be the real one, and another order would have others.", "The remaining notes are on the crystal's structure and ground state.", "In our tests on oxides, the gap in r²SCAN with a U missed measured ones by 0.5 eV on average, and was about as often too wide as too narrow.", "r²SCAN+U can choose the wrong magnetic order, or give one to a crystal that really has none."], "values": {"is_altermagnet": false, "largest_spin_moment_within_a_sphere_μB": 2.44, "best_other_order_less_best_altermagnet_meV_per_magnetic_atom": -1.2}, "structure": {"cell": {"a": 5.765, "b": 5.825, "c": 8.265}, "sites": [["Mg", "4e", 0, 0.25, 0.6254], ["Al", "4c", 0.25, 0.25, 0.25], ["Cr", "4a", 0, 0, 0], ["O", "8h", 0, 0.0296, 0.2412], ["O", "8i", 0.2331, 0.25, 0.0198]], "relaxed_in": "r²SCAN+U (U = 1 eV on Cr)", "starting_structure": "a calculated one, made by putting other elements into a structure from the Materials Project or the Crystallography Open Database and relaxing it with the learned potential PET-OMat"}, "ground_state": {"method": "r²SCAN+U", "program": "dft", "energy_above_hull_meV_per_atom": 2, "magnetic_order": "antiferromagnetic"}, "notes_on_the_results": {"notes": ["In the calculated order, spins are opposed in all of the Cr–Cr pairs at 2.91 Å. The real crystal's pattern can be another.", "It isn't an altermagnet, since a translation takes one spin's atoms to the other's, which makes the two spins' bands the same at every k-point. Of the orders that were searched, the best altermagnet lies 1.2 meV per Cr higher. That compares the best order of each sort on the structure and k-points of the search's rougher runs, and so leaves out what each gains by relaxing."]}}